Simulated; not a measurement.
{"formula": "SrAg10In2", "space_group": "Fmmm", "property": "relaxed structure and formation energy", "method": {"name": "r²SCAN", "program": "dft", "known_error": "On alloys and other crystals with few anions or none in our tests, it missed measured formation enthalpies by 0.05 eV per atom and volumes by 1.5% on average. Its competing phases and elements may have used any of our builds. Put on one zero, their energies agreed within 0.13 meV per atom in nine of ten, but about one magnetic run in fifty ended in another state."}, "notes": ["A learned potential took the relaxation's first steps, and DFT finished it. No distortion of lower symmetry was looked for, except any that an order of spins or orbitals brings, so the crystal may be unstable against one.", "The hull is built from a list of measured and predicted phases of these elements, in the same method. Most of those were relaxed by a learned potential and then loosely by DFT, which in a few left the potential's cell as it was.", "In our tests the cohesive energies of 22 transition metals missed by 0.4 eV per atom on average, and a compound carries its elements' errors in proportion.", "The states at the Fermi level are averaged over about 0.1 eV.", "A label such as Ag1 counts that element's sites, in the structure's order.", "The formation energy is relative to fcc Sr (ferromagnetic in r²SCAN, unlike the real metal; the moments lower that metal by about 8 meV per Sr atom), fcc Ag and tetragonal In.", "Our list of phases has no other structure of this formula, so none was compared."], "structure": {"cell": {"a": 5.616, "b": 13.329, "c": 14.004}, "sites": [["Sr", "4a", 0, 0, 0], ["Ag", "8e", 0.25, 0.25, 0], ["Ag", "16m", 0, 0.1105, 0.3923], ["Ag", "16m", 0, 0.1817, 0.1723], ["In", "8d", 0.25, 0, 0.25]], "relaxed_in": "r²SCAN", "before_relaxation": {"source": "a calculated one from the Alexandria database", "space_group": "Fmmm", "cell": {"a": 5.617, "b": 13.485, "c": 14.276}, "sites": [["Sr", "4a", 0, 0, 0], ["Ag", "8e", 0.25, 0.25, 0], ["Ag", "16m", 0, 0.1092, 0.3932], ["Ag", "16m", 0, 0.1819, 0.1724], ["In", "8d", 0.25, 0, 0.25]]}}, "values": {"formation_energy_eV_per_atom": -0.081, "energy_above_hull_meV_per_atom": 62, "cohesive_energy_eV_per_atom": 2.8, "band_gap_eV": 0.0, "states_at_fermi_level_per_eV_per_atom": 0.29, "unenhanced_sommerfeld_coefficient_mJ_per_K2_per_mol_of_atoms": 0.67, "density_g_per_cm3": 8.84, "volume_Å3_per_atom": 20.16, "magnetic_order": "none", "dimensions_of_bonding": 3, "is_polar": false, "nearest_neighbours_Å": {"Ag–Ag": 2.78, "In–In": 2.81, "Sr–Ag": 3.42}, "neighbours": {"Sr": "16 Ag (4 at 3.42, 8 at 3.51 and 4 at 3.62 Å) and 4 In at 3.77 Å", "Ag1": "10 Ag (4 at 2.78, 2 at 2.81 and 4 at 2.94 Å) and 2 Sr at 3.62 Å [icosahedron]", "Ag2": "8 Ag at 2.78 to 3.22 Å, 2 In at 2.85 Å and 2 Sr at 3.51 Å [distorted icosahedron]", "Ag3": "11 Ag at 2.84 to 3.55 Å, 2 In at 3.00 Å and 1 Sr at 3.42 Å", "In": "2 In at 2.81 Å, 8 Ag (4 at 2.85 and 4 at 3.00 Å) and 2 Sr at 3.77 Å [icosahedron]"}, "lowest_mixture_of_other_formulas": [{"formula": "Ag", "share_of_atoms": 0.769}, {"formula": "SrIn2", "space_group": "P6_3/mmc", "share_of_atoms": 0.231, "formation_energy_eV_per_atom": -0.621, "structure_is_from": "the Materials Project"}], "energy_above_that_mixture_meV_per_atom": 62}, "notes_on_the_results": {"notes": ["No lower state came from starting with parallel spins."]}, "run_times": {"relaxation_and_ground_state": ["The learned potential PET-MAD, first guess at the structure, which DFT may not use (13 atoms): 11 s on 4 vCPUs (AMD EPYC).", "r²SCAN single point, 2 runs (13 atoms): 28 s (160 k-points, light settings) and 29 s (32 k-points, spin-polarised) on 4 vCPUs (Intel Xeon).", "r²SCAN single point, 3 runs (13 atoms): from 6 s to 25 s (both of those: 160 k-points, spin-polarised, light settings) on 16 vCPUs, summing to 39 s.", "r²SCAN relaxation (13 atoms, 160 k-points, 4 steps): 7 s on 16 vCPUs (AMD EPYC).", "r²SCAN single point with band energies (13 atoms, 160 k-points, bands at 160 k-points): 56 s on 16 vCPUs (Intel Xeon).", "Together these used 32 vCPU-minutes."]}}